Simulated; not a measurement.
{"title": "First ligand exchange, on hydroxylated α-Al₂O₃(0001), with 15.3 bridging OH per nm²: Ge(NMe₂)₄ binds at O–H and loses NMe₂ as HNMe₂", "sort": "first ligand exchange", "process": "Steps of this sort occur in a precursor's half-cycle of atomic layer deposition. These molecules and this surface are one of many combinations that were calculated for comparison, and need not be a working process.", "equation": "O–H* + Ge(NMe₂)₄ → O–Ge(NMe₂)₃* + HNMe₂", "notation": "A star marks what is bound to the surface. NMe₂ is dimethylamido.", "surface": "hydroxylated α-Al₂O₃(0001), with 15.3 bridging OH per nm²", "molecules": ["Ge(NMe₂)₄, tetrakis(dimethylamino)germane", "HNMe₂, dimethylamine"], "series": [{"series": "on several surfaces: Ge(NMe₂)₄ binds at X–H and loses NMe₂ as HNMe₂", "what_changes": "the surface", "here": "hydroxylated α-Al₂O₃(0001), with 15.3 bridging OH per nm²"}, {"series": "on hydroxylated α-Al₂O₃(0001), with 15.3 bridging OH per nm²: M(NMe₂)₄ binds at O–H and loses NMe₂ as HNMe₂", "what_changes": "the central atom M", "here": "Ge"}, {"series": "on hydroxylated α-Al₂O₃(0001), with 15.3 bridging OH per nm²: GeL₄ binds at O–H and loses L as HL", "what_changes": "the ligand L", "here": "NMe₂"}], "method": {"slab": "The slab was cut from the bulk crystal, with 4 Al–O₃–Al layers, of which the lowest is held. Each outer Al was replaced by three H. Its back is bare and relaxed. The cell has r²SCAN+rVV10's own lattice constants. For this record DFT relaxed all but the 35 held atoms of the slab's 154 (Al₄₉H₂₁O₈₄), in a periodic cell of 12.58 by 12.58 Å at 120° (1.37 nm²) that is 27.5 Å high. Any DFT that went into making the slab beforehand, as for its lattice constants, was done in our DFT code, another plane-wave PAW code.", "dft": "Plane-wave PAW DFT in VASP 6.6.1, with a cutoff of 500 eV, the Γ point alone, Gaussian smearing of 0.01 eV and a dipole correction. Each gas is one molecule in a box, at the same cutoff. The PAW datasets are VASP's Al, C_GW_new, Ge_d, H_GW, N_GW_new and O_GW_new, whose projectors are applied in real space on slabs. Structures were converged on r²SCAN+rVV10's own forces, to 0.03 eV/Å unless a doubt says otherwise, by our optimiser, in which a learned potential only chooses the next point. Each energy is then a single point from a fresh start, with its total moment held at a whole number. Where a closed shell on a slab had orbitals that polarise easily, or a narrow gap, a start with opposed moments was tried too, and a triplet if that won, if the gap was narrow or, in r²SCAN+rVV10, if one atom had filled and empty levels close together. A molecule with a small gap was tried at other total moments. Other methods began from r²SCAN+rVV10's moments, and on a slab kept an open shell's total. The lowest state is given, and that search can miss a lower one. The values in HSE06-D3(BJ), rev-vdW-DF2 and RPBE are such single points on r²SCAN+rVV10's structures, and not those methods' own minima or saddles. RPBE has no dispersion term, so can put a state that dispersion binds, as it does a large adsorbed molecule, far too high. The values on a finer k-mesh are single points on the same structures. Short launches in RPBE start each run, seed its spins, and print the charges of r²SCAN+rVV10's orbitals, which they then hold still. Their energies and forces, of which VASP can warn, aren't used.", "search": "Paths were searched with the potential PET-MAD (PET-MAD-S 1.6, learned from r²SCAN without spin), with D3(BJ) added. From 18 choices of reacting atoms it relaxed 288 poses with the bonds half made, tried to climb from 33 of them to saddles, and drove the bonds from 20 other starts, and found 22 paths, repeats included. The choices were of these sorts: at an OH bonded to two Al, with that group's own hydrogen; at an OH bonded to two Al, with the proton of a neighbour, an OH bonded to two Al. A second learned potential made 192 further searches for saddles and relaxed 200 poses of the adsorbed gas. The path that is given began as the second potential's proposal. 7 of the lowest paths were then tried in DFT. The record gives one that runs downhill from the gas if there is one, and otherwise the lowest, preferring those without side reactions. Each saddle has a negative curvature in DFT, and was followed down on both sides. A lower path, or another reaction altogether, may exist. Any barrier between the gas and the path's start wasn't searched for in DFT.", "zero_point_terms": "They are harmonic, from the vibrations of 17 atoms at and around the reacting bonds, with all the others held. Each is for r²SCAN+rVV10's own states, and needn't suit a method whose value is between others. None is given for a value whose free molecule isn't wholly among those atoms. DFT's are from central differences of 0.03 Å, which soften the turning of an X–H, so that a free H₂'s or HF's reads up to about 200i cm⁻¹. "}, "known_errors": ["This sort of step missed our check against measurements. Against 4 measured apparent activation energies, of silanes with silica's OH and of water with Al–CH₃, with zero-point terms added, r²SCAN+rVV10 was off by 0.27 eV on average (31% of their mean size), and too low in 2. On the same structures the error was 0.26 eV (30%) in HSE06-D3(BJ), 0.28 eV (33%) in rev-vdW-DF2, 0.48 eV (56%) in RPBE. Of 5 differences over 0.3 eV between those cases, r²SCAN+rVV10 had the right sign in 3, and was off by 0.45 eV (55%) on average. One reference was measured in supercritical CO₂, and one is our slope through two measured rates. No barrier of a metal precursor, or on a nitride, was checked. As a rough test of energies, one molecule's ligand exchanges in r²SCAN+rVV10 released this share of a whole cycle's measured heat, which includes the film's condensation: 72% for Al₂O₃. These checks, and any counts of repeated searches, are from calculations in our DFT code, another code. On our DFT code's structures for 81 cases, VASP's barriers and energies differed from that code's by a mean 0.016 eV in r²SCAN+rVV10 (1.4% of their mean size), by 0.009 eV or less in HSE06-D3(BJ) and RPBE (under 1%), and by 0.031 eV in rev-vdW-DF2 (3%). In the 38 quickest of 64 cases that were repeated whole, r²SCAN+rVV10's values differed by a median 0.013 eV (1%). But three of those searches ended with another path or site, and had values up to fourfold, or 1.5 eV, apart.", "In 97 random steps of this kind, searched with one potential, a second search with twice the tries found a path more than 0.1 eV lower, or one with no barrier, in 16, where barriers averaged 0.9 eV. Three slower ones hadn't ended, and neither search can find a mechanism that wasn't among its routes.", "In our DFT code, a finer k-mesh moved barriers and reaction energies by under 0.01 eV on average (under 1%), and by 0.17 eV at most.", "Energies are electronic ones, extrapolated to no smearing, with no zero-point, thermal or entropy terms and no spin–orbit coupling. They hold for this slab and coverage, and the slab's size wasn't varied for this case."], "reacting_bonds": {"site_and_mechanism": "at an OH bonded to two Al, with that group's own hydrogen", "bonds_to_form": ["H135–N166", "Ge155–O114"], "bonds_to_break": ["O114–H135"], "bonds_free_to_break_or_stay": ["Ge155–N166"]}, "outcome": "Two saddles were found on the path.", "values": [{"quantity": "barrier", "definition": "The energy of saddle 2 less that of the adsorbed complex. It's the path's largest rise from a minimum to a later saddle. The path itself starts 0.16 eV above the latter, and no barrier between those two was calculated. In RPBE, another of the path's saddles or minima gives a larger value, which is the one given.", "eV": {"r²SCAN+rVV10": 1.83, "HSE06-D3(BJ)": 2.0, "rev-vdW-DF2": 1.77, "RPBE": 2.71, "r²SCAN+rVV10 on a finer k-mesh": 1.83}, "agreement": "The slab's 3 methods with dispersion span 0.23 eV, or 13% of r²SCAN+rVV10's value.", "zero_point_term_to_add_eV": {"r²SCAN+rVV10": 0.0}}, {"quantity": "saddle's energy from the gas", "definition": "The energy of saddle 2 less that of the reactants apart. It's negative where the saddle lies below the gas's level. In RPBE, another of the path's saddles or minima gives a larger value, which is the one given.", "eV": {"r²SCAN+rVV10": 0.76, "HSE06-D3(BJ)": 0.86, "rev-vdW-DF2": 0.8, "RPBE": 3.28, "r²SCAN+rVV10 on a finer k-mesh": 0.76}, "agreement": "The slab's 3 methods with dispersion agree on the sign, and span 0.10 eV, or 13% of r²SCAN+rVV10's value. RPBE, without dispersion, has the same sign as r²SCAN+rVV10."}, {"quantity": "reverse barrier", "definition": "The energy of saddle 2 less that of the path's end. It's the largest such rise on the way back from the path's end. In RPBE, another of the path's saddles or minima gives a larger value, which is the one given.", "eV": {"r²SCAN+rVV10": 1.95, "HSE06-D3(BJ)": 2.14, "rev-vdW-DF2": 1.83, "RPBE": 2.14, "r²SCAN+rVV10 on a finer k-mesh": 1.95}, "agreement": "The slab's 3 methods with dispersion span 0.31 eV, or 16% of r²SCAN+rVV10's value.", "zero_point_term_to_add_eV": {"r²SCAN+rVV10": 0.04}}, {"quantity": "largest rise", "definition": "Each method's own largest rise from one state to a later one, between the reactants and the products, among the states that it calculated. In r²SCAN+rVV10 it's from the adsorbed complex to saddle 2.", "eV": {"r²SCAN+rVV10": 1.83, "HSE06-D3(BJ)": 2.0, "rev-vdW-DF2": 1.77, "RPBE": 3.28, "r²SCAN+rVV10 on a finer k-mesh": 1.83}, "agreement": "The slab's 3 methods with dispersion span 0.23 eV, or 13% of r²SCAN+rVV10's value.", "zero_point_term_to_add_eV": {"r²SCAN+rVV10": 0.0}}, {"quantity": "adsorption energy", "definition": "The energy of the adsorbed complex less that of the reactants apart. It's negative where the gas binds, before it reacts. Only places near the reacting sites were searched.", "eV": {"r²SCAN+rVV10": -1.07, "HSE06-D3(BJ)": -1.15, "rev-vdW-DF2": -0.97, "RPBE": 0.57, "r²SCAN+rVV10 on a finer k-mesh": -1.08}, "agreement": "The slab's 3 methods with dispersion agree on the sign, and span 0.18 eV, or 17% of r²SCAN+rVV10's value. RPBE, without dispersion, has the opposite sign to r²SCAN+rVV10."}, {"quantity": "reaction energy", "definition": "The energy of the products apart less that of the reactants apart. It's negative where the step releases energy. The surface after was relaxed from this path's end, and may not be in its lowest form.", "eV": {"r²SCAN+rVV10": -0.68, "HSE06-D3(BJ)": -0.77, "rev-vdW-DF2": -0.56, "RPBE": 0.9, "r²SCAN+rVV10 on a finer k-mesh": -0.68}, "agreement": "The slab's 3 methods with dispersion agree on the sign, and span 0.21 eV, or 31% of r²SCAN+rVV10's value. RPBE, without dispersion, has the opposite sign to r²SCAN+rVV10."}, {"quantity": "reaction energy to the lowest product found", "definition": "The same equation's energy, to the lowest product of a separate search over sites and conformers, which a learned potential proposed and DFT relaxed. No path to that product was calculated. This case's series take this value. Its route or site, before it relaxed: at an OH bonded to two Al, with that group's own hydrogen. In it O114 is bonded to Ge155, Al110 and Al100; Ge155 is bonded to O114, N184, N166 and N175.", "eV": {"r²SCAN+rVV10": -0.77, "HSE06-D3(BJ)": -0.85, "rev-vdW-DF2": -0.66, "RPBE": 0.8, "r²SCAN+rVV10 on a finer k-mesh": -0.77}, "agreement": "The slab's 3 methods with dispersion agree on the sign, and span 0.19 eV, or 25% of r²SCAN+rVV10's value. RPBE, without dispersion, has the opposite sign to r²SCAN+rVV10."}, {"quantity": "reaction energy before anything leaves", "definition": "The energy of the path's end less that of the reactants apart.", "eV": {"r²SCAN+rVV10": -1.19, "HSE06-D3(BJ)": -1.28, "rev-vdW-DF2": -1.03, "RPBE": 1.14, "r²SCAN+rVV10 on a finer k-mesh": -1.19}, "agreement": "The slab's 3 methods with dispersion agree on the sign, and span 0.25 eV, or 21% of r²SCAN+rVV10's value. RPBE, without dispersion, has the opposite sign to r²SCAN+rVV10."}, {"quantity": "desorption energy of what leaves", "definition": "The energy of the products apart less that of the path's end. It includes the surface's relaxation afterwards, and no barrier to it was searched for.", "eV": {"r²SCAN+rVV10": 0.51, "HSE06-D3(BJ)": 0.51, "rev-vdW-DF2": 0.47, "RPBE": -0.24, "r²SCAN+rVV10 on a finer k-mesh": 0.51}, "agreement": "The slab's 3 methods with dispersion agree on the sign, and span 0.04 eV, or 8% of r²SCAN+rVV10's value. RPBE, without dispersion, has the opposite sign to r²SCAN+rVV10.", "zero_point_term_to_add_eV": {"r²SCAN+rVV10": -0.02}}], "notes": ["No rate is given, since the barrier or the vibrations that were calculated don't support one.", "HSE06-D3(BJ)'s exact exchange is on VASP's coarser grid (PRECFOCK = Fast). "], "states": {"about": "All of these are r²SCAN+rVV10's, unless a key names another method. An atom's number is its place in the cell, and a bonded neighbour is any atom within about 1.3 times the sum of the covalent radii, which at a saddle can be a mere contact. Energies count from the surface before the step, with any arriving gas far away. An imaginary wavenumber is from DFT's curvature along a direction that the optimiser's model gave, so its size is roughly a lower limit. Stiff vibrations are the harmonic ones above 1300 cm⁻¹, of the atoms around the reacting bonds alone. A slab's gap and edges are those of the whole thin slab at its k-points, surface states and underside included, so they aren't the material's own. Where a molecule has no bound empty level, its LUMO is a state of its box. The dipole is the whole cell's, and is positive where its positive end is on top. Bader's charges are from VASP's smooth valence density, in basins that critic2 found, and in tests lay up to 0.23 e from those of our DFT code (about 6% of Si's, and 10% of H's). ", "in_order": [{"state": "the surface before the step", "is": "a minimum", "lengths_Å": {"O114–H135": 0.96}, "stiff_vibrations_per_cm": [3806], "bonded_neighbours_Å": {"O114": "H135 0.96, Al110 1.83, Al100 1.94", "H135": "O114 0.96"}, "bader_charges_e": {"O114": -1.45, "H135": 0.61}, "gap_eV": {"r²SCAN+rVV10": 4.97, "HSE06-D3(BJ)": 5.6}, "band_edges_from_the_vacuum_eV": {"r²SCAN+rVV10": {"highest_filled": -5.56, "lowest_empty": -0.6}, "HSE06-D3(BJ)": {"highest_filled": -6.36, "lowest_empty": -0.76}}, "dipole_e_Å": 0.85}, {"state": "the arriving gas", "is": "a molecule of GeC₈H₂₄N₄", "lengths_Å": {"Ge155–N166": 1.83}, "bonded_neighbours_Å": {"Ge155": "N166 1.83, N157 1.83, N184 1.83, N175 1.83", "N166": "C167 1.45, C165 1.45, Ge155 1.83"}, "bader_charges_e": {"Ge155": 2.16, "N166": -1.32}, "homo_lumo_gap_eV": {"r²SCAN+rVV10": 4.58, "HSE06-D3(BJ)": 4.98}}, {"state": "the adsorbed complex", "is": "a minimum off the path, the lowest that was found with the gas whole, which may lie at another site", "energy_eV": -1.07, "lengths_Å": {"Ge155–N166": 1.85, "N166–H135": 2.03, "N184–H144": 2.07}, "bonded_neighbours_Å": {"H135": "O114 0.98", "H144": "O124 0.97", "Ge155": "N175 1.82, N157 1.83, N166 1.85, N184 1.86", "N166": "C165 1.47, C167 1.47, Ge155 1.85", "N184": "C185 1.46, C183 1.46, Ge155 1.86"}, "bader_charges_e": {"H135": 0.66, "H144": 0.66, "Ge155": 2.13, "N166": -1.27, "N184": -1.27, "sum over the atoms from the gas": 0.06}, "gap_eV": {"r²SCAN+rVV10": 4.23, "HSE06-D3(BJ)": 4.75}, "dipole_e_Å": 0.88}, {"state": "the path's start", "is": "a minimum", "energy_eV": -0.92, "lengths_Å": {"H135–N166": 1.96, "Ge155–O114": 4.05, "O114–H135": 0.98, "Ge155–N166": 1.86}}, {"state": "saddle 1", "is": "a saddle", "energy_eV": 0.75, "lengths_Å": {"H135–N166": 1.05, "Ge155–O114": 2.44, "O114–H135": 2.35, "Ge155–N166": 2.0}, "angles_deg": {"O114–H135–N166": 109, "Ge155–N166–H135": 107, "H135–O114–Ge155": 63, "N166–Ge155–O114": 80}, "bonded_neighbours_Å": {"O114": "Al110 1.80, Al100 1.93", "H135": "N166 1.05", "Ge155": "N157 1.86, N184 1.88, N175 1.93, N166 2.00", "N166": "H135 1.05, C165 1.48, C167 1.48, Ge155 2.00"}, "bader_charges_e": {"O114": -1.53, "H135": 0.58, "Ge155": 2.12, "N166": -1.24}, "gap_eV": {"r²SCAN+rVV10": 3.42, "HSE06-D3(BJ)": 4.15}, "dipole_e_Å": 1.14}, {"state": "intermediate 1", "is": "a minimum", "energy_eV": 0.66, "lengths_Å": {"H135–N166": 1.05, "Ge155–O114": 1.98, "O114–H135": 2.44, "Ge155–N166": 2.08}}, {"state": "saddle 2", "is": "a saddle", "energy_eV": 0.76, "lengths_Å": {"H135–N166": 1.02, "Ge155–O114": 1.82, "O114–H135": 2.59, "Ge155–N166": 2.53}, "angles_deg": {"O114–H135–N166": 100, "Ge155–N166–H135": 96, "H135–O114–Ge155": 77, "N166–Ge155–O114": 84}, "bonded_neighbours_Å": {"O114": "Ge155 1.82, Al110 1.84", "H135": "N166 1.02", "Ge155": "O114 1.82, N157 1.90, N184 1.94, N175 1.95", "N166": "H135 1.02, C165 1.46, C167 1.47"}, "bader_charges_e": {"O114": -1.4, "H135": 0.51, "Ge155": 2.15, "N166": -1.19}, "gap_eV": {"r²SCAN+rVV10": 3.14, "HSE06-D3(BJ)": 3.98}, "dipole_e_Å": 0.78, "other_bonds_since_the_reactants": "Al100–O114 parted"}, {"state": "the path's end", "is": "a minimum", "energy_eV": -1.19, "lengths_Å": {"H135–N166": 1.02, "Ge155–O114": 1.77, "O114–H135": 4.45, "Ge155–N166": 4.72}, "bonded_neighbours_Å": {"O114": "Ge155 1.77, Al110 1.85, Al100 2.05", "H135": "N166 1.02", "Ge155": "O114 1.77, N175 1.83, N157 1.87, N184 1.88", "N166": "H135 1.02, C167 1.45, C165 1.45"}, "bader_charges_e": {"O114": -1.44, "H135": 0.43, "Ge155": 2.22, "N166": -1.16}, "gap_eV": {"r²SCAN+rVV10": 4.07, "HSE06-D3(BJ)": 4.63}, "dipole_e_Å": 0.84}, {"state": "the surface after the step", "is": "a minimum", "lengths_Å": {"Ge155–O114": 1.77}, "bonded_neighbours_Å": {"O114": "Ge155 1.77, Al110 1.85, Al100 2.05", "Ge155": "O114 1.77, N175 1.83, N157 1.87, N184 1.88"}, "bader_charges_e": {"O114": -1.44, "Ge155": 2.23}, "gap_eV": {"r²SCAN+rVV10": 4.01, "HSE06-D3(BJ)": 4.54}, "band_edges_from_the_vacuum_eV": {"r²SCAN+rVV10": {"highest_filled": -4.64, "lowest_empty": -0.62}, "HSE06-D3(BJ)": {"highest_filled": -5.29, "lowest_empty": -0.75}}, "dipole_e_Å": 0.96}, {"state": "the leaving gas", "is": "a molecule of C₂H₇N", "lengths_Å": {"H135–N166": 1.01}, "bonded_neighbours_Å": {"H135": "N166 1.01", "N166": "H135 1.01, C165 1.45, C167 1.45"}, "bader_charges_e": {"H135": 0.4, "N166": -1.14}, "homo_lumo_gap_eV": {"r²SCAN+rVV10": 5.13, "HSE06-D3(BJ)": 5.61}}]}, "structures": {"about": "Positions in Å of the reacting groups and the atoms that hold them, with the vacuum along +z. The slab is periodic in its plane, so two bonded atoms may be printed a cell apart. The minima and saddles are r²SCAN+rVV10's.", "the path's start": "Al100 1.78 5.18 11.42; Al110 2.71 7.79 11.73; O114 1.51 6.71 12.62; H135 1.73 6.48 13.55; Ge155 0.59 5.65 16.42; C156 -1.11 7.82 17.11; N157 -0.93 6.64 16.28; C158 -2.17 6.17 15.69; H159 -0.19 8.05 17.65; H160 -1.38 8.69 16.49; H161 -1.91 7.68 17.85; H162 -2.69 7.02 15.22; H163 -1.97 5.43 14.91; H164 -2.87 5.76 16.44; C165 1.82 7.99 15.53; N166 1.95 6.53 15.50; C167 3.34 6.17 15.77; H168 2.51 8.42 14.80; H169 0.81 8.29 15.25; H170 2.05 8.41 16.53; H171 3.69 6.55 16.74; H172 3.48 5.09 15.74; H173 3.97 6.61 14.99; C174 2.12 4.84 18.71; N175 0.94 5.53 18.23; C176 -0.17 5.35 19.14; H177 2.95 4.92 18.01; H178 1.94 3.76 18.89; H179 2.46 5.27 19.67; H180 -0.36 4.28 19.36; H181 0.02 5.85 20.09; H182 -1.09 5.77 18.71; C183 -0.70 3.20 16.27; N184 0.31 4.01 15.59; C185 1.51 3.20 15.39; H186 -0.98 2.36 15.64; H187 -0.33 2.79 17.23; H188 -1.60 3.79 16.49; H189 2.23 3.73 14.75; H190 2.00 2.91 16.34; H191 1.22 2.29 14.86", "saddle 1": "Al100 1.79 5.21 11.55; Al110 2.62 7.72 11.79; O114 1.63 6.64 12.84; H135 3.56 7.33 14.00; Ge155 1.48 6.69 15.27; C156 0.70 9.44 15.36; N157 0.27 8.09 15.03; C158 -1.13 7.83 15.36; H159 1.55 9.70 14.72; H160 -0.12 10.12 15.11; H161 0.98 9.61 16.41; H162 -1.71 8.70 15.01; H163 -1.47 6.94 14.83; H164 -1.34 7.71 16.44; C165 3.81 8.45 15.68; N166 3.41 7.19 15.04; C167 4.39 6.13 15.39; H168 4.90 8.51 15.66; H169 3.41 9.29 15.11; H170 3.45 8.47 16.71; H171 4.52 6.09 16.47; H172 4.05 5.17 15.01; H173 5.33 6.40 14.91; C174 2.38 5.83 17.95; N175 1.66 6.82 17.19; C176 0.79 7.55 18.09; H177 2.91 5.13 17.30; H178 1.71 5.22 18.59; H179 3.12 6.28 18.63; H180 0.07 6.88 18.60; H181 1.37 8.04 18.89; H182 0.22 8.32 17.58; C183 -0.22 4.68 16.16; N184 0.85 4.92 15.19; C185 1.77 3.78 15.23; H186 -0.77 3.79 15.84; H187 0.16 4.49 17.17; H188 -0.93 5.51 16.21; H189 2.55 3.90 14.48; H190 2.18 3.60 16.23; H191 1.20 2.89 14.94", "saddle 2": "Al100 1.79 5.08 11.37; Al110 2.66 7.75 11.88; O114 1.76 6.83 13.20; H135 3.69 8.29 14.15; Ge155 1.42 6.83 14.99; C156 0.56 9.54 15.41; N157 0.10 8.20 15.05; C158 -1.27 7.97 15.46; H159 1.48 9.75 14.86; H160 -0.20 10.27 15.09; H161 0.74 9.70 16.48; H162 -1.87 8.85 15.16; H163 -1.67 7.09 14.95; H164 -1.43 7.83 16.54; C165 3.88 9.14 15.99; N166 3.66 7.99 15.12; C167 4.78 7.04 15.27; H168 4.93 9.46 15.98; H169 3.27 9.98 15.66; H170 3.61 8.90 17.02; H171 5.02 6.92 16.33; H172 4.50 6.06 14.87; H173 5.67 7.38 14.74; C174 2.89 6.05 17.52; N175 1.74 6.68 16.91; C176 1.13 7.56 17.87; H177 3.43 5.41 16.83; H178 2.56 5.43 18.37; H179 3.60 6.79 17.93; H180 0.87 6.98 18.78; H181 1.79 8.38 18.21; H182 0.20 7.99 17.50; C183 -0.52 4.77 15.63; N184 0.74 5.02 14.95; C185 1.72 4.03 15.41; H186 -0.69 3.69 15.68; H187 -0.53 5.15 16.67; H188 -1.35 5.21 15.07; H189 2.70 4.23 14.96; H190 1.80 3.98 16.50; H191 1.40 3.04 15.04", "the path's end": "Al100 1.80 5.15 11.43; Al110 2.71 7.77 11.77; O114 1.65 6.66 12.80; H135 4.35 9.14 15.32; Ge155 1.52 6.65 14.57; C156 1.09 9.32 15.52; N157 0.44 8.11 15.03; C158 -0.87 7.94 15.64; H159 2.07 9.43 15.06; H160 0.47 10.19 15.25; H161 1.21 9.34 16.61; H162 -1.45 8.88 15.51; H163 -1.43 7.14 15.15; H164 -0.83 7.73 16.72; C165 4.48 11.14 15.73; N166 4.78 9.75 16.01; C167 6.21 9.52 16.08; H168 4.98 11.53 14.82; H169 3.40 11.27 15.62; H170 4.80 11.76 16.58; H171 6.63 10.07 16.93; H172 6.42 8.46 16.24; H173 6.77 9.83 15.18; C174 4.31 6.23 15.33; N175 3.04 6.89 15.56; C176 2.78 7.11 16.98; H177 4.26 5.56 14.48; H178 4.59 5.62 16.20; H179 5.13 6.95 15.14; H180 3.01 6.21 17.58; H181 3.40 7.93 17.37; H182 1.73 7.36 17.16; C183 -0.57 4.73 15.47; N184 0.80 4.99 15.07; C185 1.73 4.11 15.77; H186 -0.75 3.65 15.44; H187 -0.80 5.06 16.50; H188 -1.27 5.20 14.78; H189 2.73 4.20 15.35; H190 1.78 4.30 16.85; H191 1.41 3.07 15.62"}, "run_times": ["search for the step's paths with the learned potential PET-MAD and D3(BJ) (191 atoms): 10,119 s on 16 vCPUs (AMD EPYC).", "first guesses at the step's saddles with the learned potential PET-MAD and D3(BJ) (191 atoms): 753 s on 16 vCPUs (Intel Xeon).", "searches for saddles and their ends with a learned potential, and not DFT, 3 runs (191 atoms): 23 to 478 s each on one shared H100.", "turning groups about their bonds, with no energies: 4 s on 4 vCPUs (AMD EPYC).", "relaxations with a learned potential, and not DFT, 2 runs (181 to 191 atoms): 40 to 49 s each on one shared H100.", "checks of the proposed structures with the learned potential PET-MAD and D3(BJ), 2 runs (191 atoms): 85 to 385 s each on 8 vCPUs (AMD EPYC).", "r²SCAN+rVV10 relaxation in VASP, with the learned potential PET-MAD choosing the steps, 11 runs (154 to 191 atoms): 508 to 1,278 s each on 32 vCPUs (AMD EPYC, Intel Xeon).", "r²SCAN+rVV10 single point in VASP, after a rough start in RPBE, 23 runs (154 to 191 atoms): 344 to 2,191 s each on 32 vCPUs (AMD EPYC, Intel Xeon).", "r²SCAN+rVV10 relaxation of a molecule in VASP, with the learned potential PET-MAD choosing the steps, 3 runs (10 to 37 atoms): 141 to 3,698 s each on 8 vCPUs (AMD EPYC, Intel Xeon).", "r²SCAN+rVV10 single point of a molecule in VASP, after a rough start in RPBE, 5 runs (10 to 37 atoms): 64 to 518 s each on 8 vCPUs (AMD EPYC, Intel Xeon).", "r²SCAN+rVV10 search for saddles and their ends in VASP, with the learned potential PET-MAD choosing the steps, 2 runs (191 atoms): 18,643 to 19,268 s each on 32 vCPUs (AMD EPYC).", "search for the lowest product with the learned potential PET-MAD and D3(BJ) (191 atoms): 1,057 s on 16 vCPUs (Intel Xeon).", "relaxations with the learned potential PET-MAD and D3(BJ) (181 atoms): 288 s on 16 vCPUs (Intel Xeon).", "rev-vdW-DF2 single point in VASP, after a rough start in RPBE, 7 runs (154 to 191 atoms): 313 to 868 s each on 16 vCPUs (AMD EPYC, Intel Xeon).", "RPBE single point in VASP, after a rough start in RPBE, 7 runs (154 to 191 atoms): 228 to 378 s each on 16 vCPUs (AMD EPYC, Intel Xeon).", "HSE06-D3(BJ) single point in VASP, after a rough start in RPBE, 7 runs (154 to 191 atoms): 587 to 1,465 s each on 32 vCPUs (AMD EPYC, Intel Xeon).", "rev-vdW-DF2 single point of a molecule in VASP, after a rough start in RPBE, 2 runs (10 to 37 atoms): 44 to 1,184 s each on 8 vCPUs (AMD EPYC, Intel Xeon).", "RPBE single point of a molecule in VASP, after a rough start in RPBE, 2 runs (10 to 37 atoms): 24 to 417 s each on 8 vCPUs (AMD EPYC, Intel Xeon).", "HSE06-D3(BJ) single point of a molecule in VASP, after a rough start in RPBE, 2 runs (10 to 37 atoms): 53 to 190 s each on 8 vCPUs (AMD EPYC).", "r²SCAN+rVV10 force constants by finite differences in VASP, 6 runs (154 to 191 atoms): 2,975 to 17,141 s each on 32 vCPUs (AMD EPYC, Intel Xeon).", "r²SCAN+rVV10 force constants by finite differences in VASP, 2 runs (10 to 37 atoms): 2,309 to 9,865 s each on 8 vCPUs (AMD EPYC, Intel Xeon)."]}